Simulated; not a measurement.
{"formula": "Ba2Zr7O16", "space_group": "R-3", "property": "point defect", "of": {"defect": "Mn on Zr's site", "site": ["Zr", "3a", 0, 0, 0]}, "method": {"name": "r²SCAN supercell at one k-point, searched from several starting structures in PBEsol, relaxed in VASP, given its energies by single points in our DFT code, corrected for its size, and set against HSE06's band edges", "program": "VASP 6.6.1 for the supercells' structures, with our DFT code for their energies, our DFT code for the band edges and the permittivity, and pydefect 0.10.1 for the correction", "known_error": "Twenty-nine levels of Ti to Cu, nearly all in tetrahedral semiconductors, were 0.2 eV from measured ones on average, but both in gaps of over 3.5 eV were 0.8 too high; formation energies were 0.5 eV off for Schottky and Frenkel pairs, nearly all in halides, and a like calculation of neutral oxygen vacancies was 0.8 eV off. All those tests but the oxygen vacancies' had VASP's energies for the supercells, and not our DFT code's. The cells weren't relaxed again in our DFT code, which would usually change the energies only slightly. A capture's relaxation and emission peak are more sensitive to that."}, "notes": ["The remaining notes are on the crystal's structure and ground state.", "The gap in r²SCAN is typically 20 to 30% too narrow, by our tests."], "caution": "Some of these results are doubtful; see the notes after them.", "structure": {"cell": {"a": 6.479, "c": 27.197}, "sites": [["Ba", "6c", 0, 0, 0.3337], ["Zr", "3a", 0, 0, 0], ["Zr", "18f", 0.0021, 0.3689, 0.8837], ["O", "6c", 0, 0, 0.2342], ["O", "6c", 0, 0, 0.4315], ["O", "18f", 0.0054, 0.2693, 0.9551], ["O", "18f", 0.0132, 0.2889, 0.1374]], "relaxed_in": "r²SCAN", "starting_structure": "a calculated one from the Materials Project"}, "values": {"host_band_gap_eV": 5.42, "stable_charges": [3, 2, 1, 0, -1, -2], "transition_levels": [{"charges": "+3/+2", "above_valence_band_eV": 0.69, "below_conduction_band_eV": 4.74}, {"charges": "+2/+1", "above_valence_band_eV": 0.81, "below_conduction_band_eV": 4.62}, {"charges": "+1/0", "above_valence_band_eV": 0.94, "below_conduction_band_eV": 4.49}, {"charges": "0/-1", "above_valence_band_eV": 2.98, "below_conduction_band_eV": 2.45}, {"charges": "-1/-2", "above_valence_band_eV": 3.46, "below_conduction_band_eV": 1.97}], "formation_energy_with_fermi_level_at_valence_band_top_eV": {"+3": -1.0, "+2": -0.32, "+1": 0.49, "0": 1.43, "-1": 4.4, "-2": 7.86}, "formation_energy_with_fermi_level_in_mid_gap_eV": 1.43, "growth_for_these_energies": {"favours_the_defect": "most", "chemical_potentials_from_elements_at_0_K_eV": {"Mn": -1.62, "Zr": -6.37}, "in_equilibrium_with": ["the phases into which the crystal would decompose, in its place", "solid BaZrO₃ from the Materials Project", "solid Ba₄Mn₃ZrO₁₂ from OQMD"]}, "unpaired_electrons": {"+3": 2, "+2": null, "+1": null, "0": 3, "-1": 4, "-2": 5}, "capture_of_a_carrier": {"charge_before": -1, "captures": "hole", "zero_phonon_line_eV": 2.98, "relaxation_energy_eV": 1.22, "mean_phonon_energy_meV": 62, "huang_rhys_factor": 19.8, "classical_barrier_to_nonradiative_capture_eV": 0.64, "emission_peak_if_radiative_eV": 1.76, "emission_width_at_300_K_eV": 0.71}}, "ground_state": {"method": "r²SCAN", "program": "our DFT code", "energy_above_hull_meV_per_atom": 34, "magnetic_order": "none"}, "notes_on_the_results": {"notes": ["Those differ slightly, which adds to the error of any difference between the runs, and can by itself fail a check.", "Charges from +3 to −3 were calculated, in a supercell of 75 atoms whose images lie 9.8 Å apart. There, at one mean-value k-point, away from Γ, VASP relaxed 37 defect structures with PBEsol, and then, with r²SCAN, the best at each charge that the defect held. A relaxation stops, often at its first step in the second functional, once it is predicted to gain under 4 meV more in the first or 8 meV in the second, and that gain is counted. One that runs out of steps may have up to 50 meV left. The size correction (after Kumagai and Oba) uses a static permittivity of 21 to 24 by axis. Of two sites it is on the one that is lowest at a charge of +3, by 0.67 eV in PBEsol. Its other charges were started only there, and on another site its levels may differ.", "Aligned by the mean electrostatic potential, HSE06's valence-band top lies 0.71 eV below r²SCAN's, and its conduction-band bottom 0.41 eV above r²SCAN's, whose gap is 4.30 eV with the supercell's settings. Unless it is said below, a deep level stays put while those edges move, so its depth changes by that edge's shift.", "The formation energies and levels are from single points in our DFT code with r²SCAN, at the same k-point, on the structures that VASP relaxed: the perfect cell's and the defect's at charges of +3, +2, +1, 0, −1, −2 and −3. The elements' energies are our DFT code's too, as the chemical potentials are. The structures, the spins, the orbitals that decide which states count and the relaxation that follows a capture are VASP's. So are r²SCAN's own gap and band edges above, and the energy by which the perfect crystal traps a carrier, which therefore compares only roughly with the energies here.", "At a charge of +3, with two unpaired electrons and 46% of the atoms' spin on one Mn, it has 6 O at 1.73 to 2.17 Å, where Zr had 6 O at 2.12 Å, and lies 0.3 Å off the site. At a charge of +2, with three unpaired electrons and 60% of the atoms' spin on one Mn, it has 6 O at 1.85 to 2.00 Å, where Zr had 6 O at 2.12 Å. At a charge of +1, with two unpaired electrons and 79% of the atoms' spin on one Mn, it has 6 O at 1.89 to 1.97 Å, where Zr had 6 O at 2.12 Å. At a charge of 0, with three unpaired electrons and 98% of the atoms' spin on one Mn, it has 6 O at 1.97 Å, where Zr had 6 O at 2.12 Å. At a charge of −1, with four unpaired electrons and 95% of the atoms' spin on one Mn, it has 6 O at 2.00 to 2.23 Å, where Zr had 6 O at 2.12 Å.", "These energies put the crystal 34 meV per atom above its competing phases of other formulas, so it is taken as level with them, which narrows the chemical potentials' range or fixes them.", "At a charge of −1 the defect can capture a hole from the valence-band top, which frees 2.98 eV. The atoms then move, by 2.1 amu^½ Å in mass-weighted distance, and give 1.22 eV to phonons, so the emission peaks at 1.76 eV. Of that relaxation, 0.32 eV is the correction for the cell's size, mostly for the ions' polarisation beyond it. The motion and its forces are only those within the cell. By the forces that set off that motion, the phonons' mean energy is 62 meV, and so the Huang–Rhys factor is 20. That makes the band 0.64 eV wide at half its height in the cold, and 0.71 eV at 300 K. The two states' parabolas cross 0.64 eV up, which is the classical barrier to capture without light. Any error in HSE06's gap passes into these energies. Stiff modes rule the phonons' mean energy, so the Huang–Rhys factor is a lower bound. This isn't the light of a transition within Mn's own d or f shells, which wasn't calculated. The hole is taken from its band's edge, though by this method it first traps itself in this crystal, by 0.58 eV, which would lower the zero-phonon line by as much. In our tests in GaN, this method's emission peaks were 0.15 to 0.9 eV too low.", "Where Mn has a partly filled d or f shell, its levels are less sure, since r²SCAN misplaces such a shell. The spin isn't settled, since with five unpaired electrons the charge of +2 lies only about 0.03 eV higher than with three; and with four unpaired electrons the charge of +1 lies only about 0.02 eV higher than with two.", "With the Fermi level at the valence-band top, the formation energy is 15.91 eV at a charge of −3. By these runs that charge is never stable, and in a larger cell the defect may not keep it.", "O₂ is taken as no richer than at 1000 K and 1 bar, and all else is at 0 K. With the Fermi level less than 0.33 eV above the valence-band top, or less than 1.49 eV below the conduction-band bottom, its energy is below zero, so it would form until it had pushed the Fermi level back.", "The level (+3/+2) lies inside r²SCAN's own valence band, and would leave the gap if it moved with that edge to HSE06's. By this method, the last hole at a charge of +3 is bound hardly more deeply, if at all, than one that traps itself in the perfect crystal, which gains 0.58 eV with its self-interaction avoided. So it may belong or pass to the host, and that charge may not be stable. The charges +2 and +1 are stable by 0.06 eV at most, which is within this method's error, so they may not all be stable. Its structure at a charge of −2 isn't described here, and may differ by bonds that are broken or made. Only the nearest neighbours are listed, so longer bonds may be left out. HSE06 often makes so wide a gap too narrow, by a few tenths of an eV or, in the widest, by over 2 eV, so levels may lie further from one edge or both than is given, and one just inside the true gap may be missed. The edges' error also passes into the formation energies of charged states, and of those with a shallow or localised carrier."]}, "run_times": {"this_property": ["Our DFT code, r²SCAN single point (25 atoms, 32 k-points): 13 s on 4 vCPUs (Intel Xeon Platinum 8259CL).", "Our DFT code, HSE06 single point with band energies (25 atoms, 25 k-points, bands at 4 k-points): 82 s on 16 vCPUs (AMD EPYC).", "Our DFT code, r²SCAN single point with band energies (25 atoms, 81 k-points, bands at 4 k-points): 16 s on 4 vCPUs (AMD EPYC).", "Our DFT code, r²SCAN DFPT Γ-point phonons, permittivity and Born charges with their ground state (25 atoms, 32 k-points, further k-points of its own for the field's response): 55 s on 16 vCPUs (Intel Xeon).", "pydefect, finite-size charge corrections, 44 runs: 1 to 3 s each on 4 vCPUs (AMD EPYC), summing to 1.8 min.", "Our DFT code, r²SCAN single point, 8 runs (75 atoms, 1 k-point): from 40 s to 3.1 min (spin-polarised, charged cell) on 4 vCPUs (Intel Xeon), summing to 17 min.", "Its runs, timed or not, include those on the perfect crystal, and any on an element, but not those behind its hull of competing phases."]}}